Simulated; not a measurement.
{"material": "ZrH on GaN(000-1)", "family": "contacts to nitride semiconductors", "design": {"semiconductor": "GaN", "face": "(000-1)", "contact": "ZrH"}, "name": "ZrH on GaN(000-1)", "semiconductor": "GaN", "semiconductor_face": "(000-1)", "contact": "ZrH", "contact_structure": "relaxed from COD 1540981", "contact_space_group": "P4_2/mmc", "spin": "none, so any magnetic order is left out", "terminating_element": null, "segregated_element": null, "method": "Periodic cells of alternating semiconductor and contact, each with two interfaces and its own orientation of the contact, which takes the strain. The learned potential PET-MAD chose each cell's endings and arrangement. Our DFT code then relaxed all but the semiconductor's middle in r²SCAN (PAW, 480 eV). A barrier joins r²SCAN's Fermi level to the bulk's HSE06 band edges through the electrostatic potential in that middle, with spin–orbit coupling in the valence edge. It is the named face's, and the interface energy is the mean of that face's and the opposite one's. The interface energy is against the bulk semiconductor and the strained contact, whose strain energy is the learned potential's, at the chemical potentials given, which are in the middle of any range that is left free, and against the pure element for any added atoms. That with no reservoir has each cell at the potentials that favour it least, of those that the two crystals allow. A relaxation has settled once its forces are under 0.12 eV/Å and the next step promises under 0.03 eV, or once they are under 0.35 eV/Å and two steps have gained under 0.03 eV.", "check_against_measurements": {"summary": "This method failed its comparison with measurements on such contacts. Against published electron barriers of 13 contacts on GaN and AlN, it was 1.16 eV off (root mean square), though studies of n-type and p-type layers differ by more than that among themselves. Within one study, the difference between two contacts was 1.00 eV off, which is worse than the 0.42 eV of predicting none. AlGaN₂, BN, most compounds and interface energies are unchecked. That comparison came before the search was made to favour stoichiometric faces, and a rerun of most of its cases was still worse than predicting none. The calculated gaps of GaN and AlN are 3.15 and 5.61 eV, against a measured 3.43 (Liu et al., MRS Proceedings) and 6.02 (Physical Review B 82, 075208, 2010). So these values are this method's, and aren't known to be a real contact's.", "properties": {}}, "notes": ["on this polar face the barrier is rough, as the potential's slope in the semiconductor's middle is followed in a straight line to the face", "every interface is clean and at 0 K; the search lets the outer 3 to 4 Å of each crystal mix, which for a reactive metal can take up most or all of the contact, as that may be only 11 Å thick", "the search is short and can miss the lowest arrangement, and the barriers have no image lowering or band bending", "the k-mesh is shifted to leave out the zone's centre, so states at a band's very edge aren't sampled; a negative barrier means that the Fermi level lies in the band, and its size is rough", "VASP supplied the band edges' small steps from the k-mesh to the true extrema, and the spin–orbit shift", "in choosing the cells, any more or less N than a stoichiometric face has was priced at whichever end of the semiconductor's range of chemical potentials favours it least", "the search could add or remove outer atoms, so the element that meets the contact needn't be the one that usually ends this face"], "caution": "Some of these results are doubtful; see the notes after them.", "electron_barrier_eV": 1.17, "hole_barrier_eV": 1.98, "hse06_band_gap_eV": 3.15, "interface_energy_J_per_m2": -0.22, "interface_energy_with_no_reservoir_J_per_m2": 0.6, "values_are": "means over the cells", "cells_without_a_result": 0, "barrier_standard_error_eV": 0.27, "barrier_standard_error_is": "from the 0.27 eV by which such a contact's cells usually scatter", "chemical_potentials_against_the_elements_eV": {"Ga": -0.65, "N": -0.65, "Zr": -0.49, "H": -0.49}, "cells": [{"contact_face": "(101)", "contact_strains_percent": [-1.9, -7.0], "area_angstrom2": 35.2, "formula": "H19Ga32N36Zr21", "electron_barrier_eV": 1.17, "hole_barrier_eV": 1.98, "interface_energy_J_per_m2": -0.22, "rough_electron_barrier_at_the_opposite_face_eV": -0.44, "depth_of_the_deepest_atom_whose_bonding_differs_from_the_bulks_angstrom": 5.5, "k_mesh": [6, 6, 1], "largest_force_eV_per_angstrom": 0.083, "relaxation_settled": true, "thickest_mixed_layer_angstrom": 1.5, "contact_atoms": 40, "contact_atoms_over_3.6_angstrom_from_the_semiconductors": 22, "structure_from_the_learned_potential": {"lattice_angstrom": [[6.377, 0.0, 0.0], [3.188, 5.523, 0.0], [-0.031, -3.159, 37.221]], "species": ["Zr", "Zr", "Zr", "Zr", "H", "H", "H", "H", "Zr", "Zr", "Zr", "Zr", "N", "N", "N", "N", "Zr", "Ga", "N", "N", "N", "Ga", "N", "Ga", "Ga", "Ga", "Ga", "Ga", "Ga", "N", "N", "N", "N", "Ga", "Ga", "Ga", "Ga", "N", "N", "N", "N", "Ga", "Ga", "Ga", "Ga", "N", "N", "N", "N", "Ga", "Ga", "Ga", "Ga", "N", "N", "N", "N", "Ga", "Ga", "Ga", "Ga", "N", "N", "N", "N", "Ga", "Ga", "Ga", "Ga", "N", "N", "N", "N", "Ga", "Ga", "Ga", "Ga", "N", "N", "N", "N", "H", "H", "Zr", "Zr", "Zr", "Zr", "H", "H", "H", "H", "H", "Zr", "Zr", "Zr", "Zr", "H", "H", "H", "H", "Zr", "Zr", "Zr", "Zr", "H", "H", "H", "H"], "cartesian_positions_angstrom": [[3.181, 1.014, -15.832], [6.408, 1.014, -15.828], [7.983, 3.714, -15.808], [4.794, 3.753, -15.728], [6.396, 2.848, -14.885], [3.194, 2.846, -14.888], [0.222, 0.836, -13.85], [2.972, 0.835, -13.854], [7.972, 5.471, -13.355], [6.397, 2.673, -12.796], [3.17, 2.673, -12.803], [4.784, 5.446, -12.596], [4.784, 1.624, -12.06], [6.541, 4.577, -11.944], [3.026, 4.577, -11.945], [1.598, 1.805, -11.656], [7.977, 5.13, -10.402], [1.594, 1.74, -9.606], [9.485, 6.29, -9.229], [6.455, 6.285, -9.228], [7.973, 3.639, -8.894], [3.146, 4.645, -7.906], [4.781, 3.382, -7.643], [6.418, 4.647, -7.909], [4.781, 1.795, -8.601], [-0.063, 0.002, -5.637], [1.593, 2.72, -5.169], [3.252, -0.001, -5.638], [4.781, 2.827, -5.608], [4.781, 0.987, -4.92], [6.376, 3.671, -4.877], [1.593, 0.86, -4.931], [3.187, 3.674, -4.877], [4.783, 0.92, -2.917], [6.377, 3.682, -2.917], [1.594, 0.92, -2.917], [3.188, 3.682, -2.917], [0.0, 0.0, -2.277], [1.594, 2.761, -2.277], [3.188, 0.0, -2.277], [4.783, 2.761, -2.277], [0.0, 0.0, -0.32], [1.594, 2.761, -0.32], [3.188, 0.0, -0.32], [4.783, 2.761, -0.32], [4.783, 0.92, 0.32], [6.377, 3.682, 0.32], [1.594, 0.92, 0.32], [3.188, 3.682, 0.32], [4.783, 0.92, 2.277], [6.377, 3.682, 2.277], [1.594, 0.92, 2.277], [3.188, 3.682, 2.277], [0.0, 0.0, 2.917], [1.594, 2.761, 2.917], [3.188, 0.0, 2.917], [4.783, 2.761, 2.917], [0.0, 0.003, 4.868], [1.595, 2.764, 4.867], [3.19, 0.002, 4.868], [4.784, 2.764, 4.867], [4.783, 0.923, 5.509], [6.377, 3.683, 5.511], [1.595, 0.923, 5.507], [3.189, 3.683, 5.51], [1.595, 0.925, 7.453], [4.784, 0.924, 7.454], [3.188, 3.685, 7.457], [6.379, 3.685, 7.458], [6.378, 0.003, 8.091], [3.188, 0.003, 8.091], [4.782, 2.765, 8.103], [1.594, 2.764, 8.11], [3.19, 0.013, 10.026], [6.381, 0.013, 10.026], [4.785, 2.759, 10.038], [1.597, 2.756, 10.047], [4.785, 0.91, 10.668], [1.596, 0.91, 10.677], [6.381, 3.7, 10.68], [3.188, 3.701, 10.68], [6.37, 1.831, 12.242], [3.203, 1.831, 12.242], [6.392, 3.69, 12.816], [3.188, 3.69, 12.815], [4.787, 0.926, 12.866], [1.598, 0.937, 12.882], [3.197, 0.006, 13.685], [6.377, 0.006, 13.685], [4.788, 2.753, 13.715], [3.176, 3.583, 14.959], [6.371, 3.584, 14.96], [4.772, 2.684, 15.798], [1.583, 2.682, 15.76], [3.185, 5.433, 15.746], [6.364, 5.433, 15.746], [6.37, 1.761, 16.561], [3.175, 1.761, 16.561], [3.176, 5.308, 17.775], [6.358, 5.308, 17.775], [4.766, 4.397, 18.563], [7.955, 4.398, 18.556], [6.362, 1.629, 18.587], [3.179, 1.63, 18.588], [6.365, 3.489, 19.358], [3.166, 3.489, 19.36], [6.343, 1.498, 20.627], [3.188, 1.498, 20.627]]}, "structure_relaxed_in_r2scan": {"lattice_angstrom": [[6.377, 0.0, 0.0], [3.188, 5.523, 0.0], [0.048, -3.026, 37.262]], "species": ["Zr", "Zr", "Zr", "Zr", "H", "H", "H", "H", "Zr", "Zr", "Zr", "Zr", "N", "N", "N", "N", "Zr", "Ga", "N", "N", "N", "Ga", "N", "Ga", "Ga", "Ga", "Ga", "Ga", "Ga", "N", "N", "N", "N", "Ga", "Ga", "Ga", "Ga", "N", "N", "N", "N", "Ga", "Ga", "Ga", "Ga", "N", "N", "N", "N", "Ga", "Ga", "Ga", "Ga", "N", "N", "N", "N", "Ga", "Ga", "Ga", "Ga", "N", "N", "N", "N", "Ga", "Ga", "Ga", "Ga", "N", "N", "N", "N", "Ga", "Ga", "Ga", "Ga", "N", "N", "N", "N", "H", "H", "Zr", "Zr", "Zr", "Zr", "H", "H", "H", "H", "H", "Zr", "Zr", "Zr", "Zr", "H", "H", "H", "H", "Zr", "Zr", "Zr", "Zr", "H", "H", "H", "H"], "cartesian_positions_angstrom": [[3.116, 0.927, -15.743], [6.432, 0.917, -15.764], [7.968, 3.638, -15.773], [4.77, 3.624, -15.6], [6.414, 2.733, -14.843], [3.133, 2.737, -14.839], [0.153, 0.825, -13.76], [3.043, 0.812, -13.762], [7.975, 5.408, -13.305], [6.381, 2.628, -12.678], [3.192, 2.628, -12.689], [4.783, 5.388, -12.586], [4.787, 1.54, -11.923], [6.539, 4.541, -11.867], [3.045, 4.533, -11.868], [1.605, 1.762, -11.552], [7.979, 5.166, -10.396], [1.601, 1.746, -9.55], [9.498, 6.301, -9.125], [6.462, 6.3, -9.136], [7.976, 3.66, -8.784], [3.15, 4.666, -7.893], [4.786, 3.419, -7.634], [6.426, 4.665, -7.894], [4.789, 1.817, -8.586], [-0.061, 0.013, -5.635], [1.599, 2.739, -5.193], [3.258, 0.013, -5.635], [4.788, 2.858, -5.615], [4.787, 1.01, -4.907], [6.385, 3.683, -4.86], [1.597, 0.882, -4.921], [3.191, 3.684, -4.859], [4.783, 0.92, -2.917], [6.377, 3.682, -2.917], [1.594, 0.92, -2.917], [3.188, 3.682, -2.917], [0.0, 0.0, -2.277], [1.594, 2.761, -2.277], [3.188, 0.0, -2.277], [4.783, 2.761, -2.277], [0.0, 0.0, -0.32], [1.594, 2.761, -0.32], [3.188, 0.0, -0.32], [4.783, 2.761, -0.32], [4.783, 0.92, 0.32], [6.377, 3.682, 0.32], [1.594, 0.92, 0.32], [3.188, 3.682, 0.32], [4.783, 0.92, 2.277], [6.377, 3.682, 2.277], [1.594, 0.92, 2.277], [3.188, 3.682, 2.277], [0.0, 0.0, 2.917], [1.594, 2.761, 2.917], [3.188, 0.0, 2.917], [4.783, 2.761, 2.917], [0.002, 0.001, 4.879], [1.596, 2.763, 4.877], [3.191, 0.001, 4.879], [4.784, 2.763, 4.878], [4.784, 0.923, 5.505], [6.379, 3.682, 5.508], [1.596, 0.923, 5.503], [3.19, 3.682, 5.508], [1.592, 0.919, 7.464], [4.781, 0.921, 7.467], [3.185, 3.68, 7.473], [6.375, 3.681, 7.472], [6.376, -0.0, 8.085], [3.186, 0.0, 8.086], [4.78, 2.762, 8.103], [1.591, 2.758, 8.106], [3.189, 0.01, 10.053], [6.376, 0.009, 10.052], [4.78, 2.756, 10.069], [1.59, 2.742, 10.074], [4.784, 0.909, 10.677], [1.593, 0.894, 10.702], [6.376, 3.698, 10.69], [3.182, 3.696, 10.687], [6.382, 1.812, 12.288], [3.167, 1.806, 12.282], [6.393, 3.677, 12.84], [3.136, 3.683, 12.83], [4.777, 0.921, 12.882], [1.588, 0.922, 12.918], [3.188, -0.025, 13.712], [6.357, -0.023, 13.709], [4.744, 2.758, 13.782], [3.151, 3.601, 15.005], [6.37, 3.598, 15.005], [4.757, 2.68, 15.833], [1.567, 2.671, 15.83], [3.157, 5.443, 15.803], [6.368, 5.434, 15.808], [6.351, 1.744, 16.646], [3.169, 1.742, 16.635], [3.185, 5.318, 17.838], [6.391, 5.314, 17.838], [4.794, 4.38, 18.628], [7.974, 4.376, 18.658], [6.355, 1.617, 18.694], [3.225, 1.611, 18.679], [6.374, 3.468, 19.461], [3.207, 3.464, 19.447], [6.367, 1.55, 20.724], [3.27, 1.54, 20.716]]}}], "notes_on_the_results": {"notes": ["in cell 1 the two interfaces together hold much more N than the semiconductor's formula gives, as the search could add and remove atoms; a real contact with less N to draw on could have another barrier", "in its cell the two crystals have mixed, so the interface isn't abrupt: the barrier there is that of the mixed layer found, and not of the contact's own crystal and face, and the interface energy includes the heat of that reaction, as far as this thin cell and short search let it go", "the search could add or remove atoms at the chemical potentials given, as if from a reservoir, and the interface energy includes what that gained; had the two crystals been their only source, with pure elements left over, the same cells would give 0.60 J/m², or less if those elements reacted in turn"]}, "run_times": ["structure search with the learned potential PET-MAD (108 atoms): 469 s on 16 vCPUs (Intel Xeon).", "r²SCAN relaxation in our DFT code (108 atoms): 95 s on 16 vCPUs (Intel Xeon).", "r²SCAN single point in our DFT code (108 atoms): 767 s on 16 vCPUs (Intel Xeon)."]}